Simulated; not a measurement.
{"formula": "YMgInS4", "space_group": "Imma", "property": "point defect", "of": {"defect": "Zr on Y's site"}, "method": {"name": "HSE06 supercell at one k-point, with the atoms held where r²SCAN left them after a search in PBEsol, and corrected for its size", "program": "VASP 6.6.1, with our DFT code for the band gap and the permittivities, and pydefect 0.10.1 for the correction"}, "notes": ["Charges from +1 to −1 were calculated, in a supercell of 56 atoms whose images lie 11.0 Å apart. There, at one mean-value k-point, away from Γ, VASP relaxed ten defect structures with PBEsol, and then, with r²SCAN, the best at each charge that the defect held. A relaxation stops, often at its first step in the second functional, once it is predicted to gain under 4 meV more in the first or 8 meV in the second, and that gain is counted. One that runs out of steps may have up to 50 meV left. The size correction (after Kumagai and Oba) uses a static permittivity of 12.4 to 12.7 by axis.", "Only the nearest neighbours are listed, so longer bonds may be left out.", "A shallow level's depth isn't the hybrid's own, since the model takes its mass and permittivity from the study in r²SCAN.", "The remaining notes are on the crystal's structure and ground state.", "The gap in r²SCAN is typically 20 to 30% too narrow, by our tests."], "caution": "Some of these results are doubtful; see the notes after them.", "values": {"host_band_gap_eV": 1.72, "stable_charges": [1, 0], "further_charges_may_be_stable": true, "transition_levels": [{"charges": "+1/0", "above_valence_band_eV": 1.7, "below_conduction_band_eV": 0.02, "kind": "shallow donor"}]}, "structure": {"cell": {"a": 7.718, "b": 7.772, "c": 10.917}, "sites": [["Y", "4a", 0, 0, 0], ["Mg", "4c", 0.25, 0.25, 0.25], ["In", "4e", 0, 0.25, 0.6317], ["S", "8h", 0, 0.0213, 0.2485], ["S", "8i", 0.2446, 0.25, 0.0089]], "relaxed_in": "r²SCAN", "starting_structure": "a calculated one from the Alexandria database"}, "ground_state": {"method": "r²SCAN", "program": "our DFT code", "energy_above_hull_meV_per_atom": 28, "magnetic_order": "none"}, "notes_on_the_results": {"notes": ["VASP then ran HSE06 on two of the defect's structures and on the perfect cell, with the atoms held. Those are the states that were stable in r²SCAN or might become so, with any other spin that lay lowest in PBEsol but that neither of the two could hold, and the hybrid hasn't tested any other charge. The valence-band top is the perfect cell's highest level, moved by r²SCAN's step from its k-point to the true top, and the gap of 1.7 eV is HSE06's by our DFT code.", "As the Fermi level rises through the gap, the defect's charge goes from +1 to 0. (+1/0) is shallow: no deeper state of its electron was found, and a hydrogen-like model with a calculated band mass of 0.23 free-electron masses binds it by roughly 0.02 eV. No negative state was found to be stable in the gap.", "Counting from the valence-band top, the study from r²SCAN's energies, in the same gap, has (+1/0) shallow, about 0.02 eV from the conduction-band bottom by a hydrogen-like model.", "At a charge of +1, it has 6 S at 2.58 Å, where Y had 6 S at 2.71 Å.", "Where Zr has a partly filled d or f shell, its levels are less sure, since its structures and spins come from semilocal functionals, and a hybrid too can misplace such a shell. At a charge of −1 the extra electrons spread widely from each of the search's usual starting structures that settled in PBEsol, whose conduction band lies too low. So four distorted starting structures were relaxed again at a k-point where that band lies 0.73 eV higher. None gave a settled structure with those electrons localised in the gap. A DX centre isn't ruled out."], "on_the_method": {"known_error": "Twenty donors' levels were 0.13 eV from measured ones on average, but the eight deeper than 0.1 eV were 0.3 off and the worst 1.2."}}, "run_times": {"this_property": ["Our DFT code, r²SCAN single point (14 atoms, 3×3×3 k-mesh): 11 s on 4 vCPUs (Intel Xeon).", "Our DFT code, HSE06 single point (14 atoms, 48 k-points): 53 s on 16 vCPUs (Intel Xeon).", "Our DFT code, r²SCAN single point with band energies (14 atoms, 4×4×4 k-mesh, bands at 4 k-points): 18 s on 4 vCPUs (Intel Xeon).", "Our DFT code, r²SCAN DFPT Γ-point phonons, permittivity and Born charges with their ground state (14 atoms, 4×4×4 k-mesh, 5×5×5 k-mesh for the density and further k-points of its own for the field's response): 68 s on 16 vCPUs (AMD EPYC).", "pydefect, finite-size charge corrections, 11 runs: 2 to 3 s each on 4 vCPUs (Intel Xeon), summing to 23 s.", "Its runs, timed or not, include those on the perfect crystal, and the semilocal search for the defect's structures."]}}